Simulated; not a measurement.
{"formula": "Sm3TaO7", "space_group": "C222_1", "property": "band gap under pressure", "method": {"name": "r²SCAN, from cells of slightly less and more volume with the shape and atoms relaxed, at 0 K", "program": "our DFT code", "known_error": "In our tests of r²SCAN on nine mostly stiff crystals without moments, the gap's dE/d ln V was on average 1.0 eV from the measured one and its dE/dP 7 meV per GPa, though a soft crystal's error per GPa can be many times that; none of those tests used our PAW files with 4f in the core."}, "notes": ["With 4f held in the core, the band edges are those of the other electrons, and the real crystal may have a 4f level between them.", "The slopes leave out spin–orbit coupling, which can change them.", "The remaining notes are on the crystal's structure and ground state.", "Sm is calculated as trivalent, with its 4f electrons held in the core, so their moment and levels are left out. Its PAW file is pslibrary's, regenerated with an added f projector that was set by agreement with VASP.", "Sm's empty 4f level may really lie below the conduction band, and narrow the gap.", "The gap in r²SCAN is usually too narrow, unless a real 4f level lies inside it.", "With spin–orbit coupling a gap in r²SCAN is usually too narrow, so it needn't be nearer the real one than the gap without.", "The ground state's values with spin–orbit coupling are our DFT code's without it, plus the changes that VASP finds in r²SCAN, since our DFT code can't add it with our PAW files that hold 4f electrons in the core."], "caution": "Some of these results are doubtful; see the notes after them.", "values": {"gap_slope_with_pressure_meV_per_GPa": 1.5, "gap_slope_with_log_volume_eV": -0.21, "least_direct_gap_slope_with_log_volume_eV": -2.54, "hydrostatic_bulk_modulus_GPa": 138}, "structure": {"cell": {"a": 7.666, "b": 10.71, "c": 7.57}, "sites": [["Sm", "4a", 0.0338, 0, 0], ["Sm", "8c", 0.2325, 0.2687, 0.7588], ["Ta", "4a", 0.5016, 0, 0], ["O", "4b", 0, 0.1294, 0.25], ["O", "4b", 0, 0.5619, 0.25], ["O", "4b", 0, 0.8624, 0.25], ["O", "8c", 0.1758, 0.3733, 0.0412], ["O", "8c", 0.2013, 0.3787, 0.477]], "relaxed_in": "r²SCAN", "starting_structure": "a measured one from the Crystallography Open Database"}, "ground_state": {"method": "r²SCAN", "program": "our DFT code", "energy_above_hull_meV_per_atom": 0, "band_gap_eV": 4.05, "band_gap_with_spin_orbit_eV": 3.95, "magnetic_order_without_4f_moments": "none"}, "notes_on_the_results": {"notes": ["With 2% less and more volume (steps of 0.02 in ln V), and the shape and atoms relaxed, the pressure changes by +2.84 and −2.69 GPa, which is a bulk modulus of 138 GPa. Each 1% of volume changes a by 0.59%, b by 0.26% and c by 0.15%.", "The r²SCAN gap changes by +2 meV when squeezed and by −6 meV when stretched, so dE/d ln V is −0.21 eV and dE/dP is 1.5 meV per GPa. The two sides differ, so that slope is rough.", "The least direct gap changes by +48 meV when squeezed and by −54 meV when stretched, so its dE/d ln V is −2.54 eV and its dE/dP is 18.3 meV per GPa.", "A slope of under 1 eV in the volume is within the method's error, so even its sign is unsure.", "The remaining notes are on the crystal's structure and ground state.", "The ground state's band edges weren't searched for again with spin–orbit coupling, so its gap with that may be too wide."]}, "run_times": {"this_property": ["Our DFT code, r²SCAN relaxation in a fixed cell, 8 runs (22 atoms, 128 k-points): from 23 s (4 steps) to 40 s (6 steps) on 16 vCPUs (AMD EPYC), summing to 4.5 min.", "Our DFT code, r²SCAN single point with band energies, 3 runs (22 atoms, 36 k-points, bands at 37 k-points): 13 to 15 s each on 16 vCPUs (AMD EPYC), summing to 42 s.", "Together these used 83 vCPU-minutes."]}}